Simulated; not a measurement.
{"series": "A dangling bond takes a halogen from a molecule (the etchant: CH₃X; the surface: Si(100)-(2×1), with one X on each dimer atom; the site: 1; the atom's end groups: none; the atom's bonds to the solid: 3)", "what_changes": "the halogen X", "about": "These values are gathered from the members' own records, and the series may have further members that aren't given here. A pair of members is compared in the methods that have both. The methods disagree on it if two put it in opposite orders, each by more than any stated margin, and it's otherwise too close to tell if one is within that margin. Signs are counted likewise. A percentage is null where the mean size is within the margin. Agreement between methods doesn't show that they're right.", "quantities": [{"quantity": "the barrier from the lowest earlier minimum on the surface to the saddle, in eV", "methods_and_checks": ["Plane-wave PAW DFT on slabs in the DFT code, with no zero-point terms. A learned potential proposed the structures, r²SCAN+rVV10 converged them, and any other method is a single point on those. For five abstractions of H from silanes and germane by H or Br atoms in the gas, whose measured activation energies are 0.03 to 0.22 eV, r²SCAN+rVV10 and HSE06-D3(BJ) gave no barrier, and CCSD(T) on r²SCAN+rVV10's paths was 67% too low, so all missed our mark. RPBE has no dispersion term, so can put a state that dispersion binds, as it does a large adsorbed molecule, far too high. The methods' agreement is therefore also counted without it. A value “on a cluster” is a hybrid's on the slab, corrected to the named method on a cluster that is cut from it, and so isn't independent of that hybrid's."], "members": [{"member": "F", "note": "Its own record lists a doubt. One of its states has partly filled levels, and so no true spin state.", "r²SCAN+rVV10": 0.67, "HSE06-D3(BJ)": 0.83, "rev-vdW-DF2": 0.5, "RPBE": 0.57}, {"member": "Cl", "note": "Its own record lists a doubt.", "r²SCAN+rVV10": 0.21, "CCSD(T) on a cluster": 0.51, "HSE06-D3(BJ)": 0.39, "rev-vdW-DF2": 0.21, "RPBE": 0.34, "ωB97M-V on a cluster": 0.54}], "agreement": {"margin": 0.03, "all methods but RPBE and CCSD(T) on a cluster and ωB97M-V on a cluster": {"on_each_member's_sign": {"agree": 2, "disagree": 0}, "on_each_pair's_order": {"agree": 1, "disagree": 0}}, "all methods": {"on_each_member's_sign": {"agree": 2, "disagree": 0}, "on_each_pair's_order": {"agree": 1, "disagree": 0}}, "HSE06-D3(BJ) against r²SCAN+rVV10": {"on_each_member's_sign": {"agree": 2, "disagree": 0}, "on_each_pair's_order": {"agree": 1, "disagree": 0}, "mean_difference": 0.17, "mean_absolute_difference_as_percent_of_the_mean_size": 38.6, "mean_absolute_difference_in_changes_between_members_as_percent_of_their_mean_size": 4.3}, "rev-vdW-DF2 against r²SCAN+rVV10": {"on_each_member's_sign": {"agree": 2, "disagree": 0}, "on_each_pair's_order": {"agree": 1, "disagree": 0}, "mean_difference": -0.085, "mean_absolute_difference_as_percent_of_the_mean_size": 19.3, "mean_absolute_difference_in_changes_between_members_as_percent_of_their_mean_size": 37.0}, "RPBE against r²SCAN+rVV10": {"on_each_member's_sign": {"agree": 2, "disagree": 0}, "on_each_pair's_order": {"agree": 1, "disagree": 0}, "mean_difference": 0.015, "mean_absolute_difference_as_percent_of_the_mean_size": 26.1, "mean_absolute_difference_in_changes_between_members_as_percent_of_their_mean_size": 50.0}}}, {"quantity": "the largest rise on the whole way from the reactants to the products, any desorption included, in eV", "methods_and_checks": ["Plane-wave PAW DFT on slabs in the DFT code, with no zero-point terms. A learned potential proposed the structures, r²SCAN+rVV10 converged them, and any other method is a single point on those. For five abstractions of H from silanes and germane by H or Br atoms in the gas, whose measured activation energies are 0.03 to 0.22 eV, r²SCAN+rVV10 and HSE06-D3(BJ) gave no barrier, and CCSD(T) on r²SCAN+rVV10's paths was 67% too low, so all missed our mark. RPBE has no dispersion term, so can put a state that dispersion binds, as it does a large adsorbed molecule, far too high. The methods' agreement is therefore also counted without it. A value “on a cluster” is a hybrid's on the slab, corrected to the named method on a cluster that is cut from it, and so isn't independent of that hybrid's."], "members": [{"member": "F", "note": "Its own record lists a doubt. One of its states has partly filled levels, and so no true spin state.", "r²SCAN+rVV10": 0.67, "HSE06-D3(BJ)": 0.83, "rev-vdW-DF2": 0.5, "RPBE": 0.63}, {"member": "Cl", "note": "Its own record lists a doubt.", "r²SCAN+rVV10": 0.21, "CCSD(T) on a cluster": 0.51, "HSE06-D3(BJ)": 0.39, "rev-vdW-DF2": 0.21, "RPBE": 0.43, "ωB97M-V on a cluster": 0.54}], "agreement": {"margin": 0.03, "all methods but RPBE and CCSD(T) on a cluster and ωB97M-V on a cluster": {"on_each_member's_sign": {"agree": 2, "disagree": 0}, "on_each_pair's_order": {"agree": 1, "disagree": 0}}, "all methods": {"on_each_member's_sign": {"agree": 2, "disagree": 0}, "on_each_pair's_order": {"agree": 1, "disagree": 0}}, "HSE06-D3(BJ) against r²SCAN+rVV10": {"on_each_member's_sign": {"agree": 2, "disagree": 0}, "on_each_pair's_order": {"agree": 1, "disagree": 0}, "mean_difference": 0.17, "mean_absolute_difference_as_percent_of_the_mean_size": 38.6, "mean_absolute_difference_in_changes_between_members_as_percent_of_their_mean_size": 4.3}, "rev-vdW-DF2 against r²SCAN+rVV10": {"on_each_member's_sign": {"agree": 2, "disagree": 0}, "on_each_pair's_order": {"agree": 1, "disagree": 0}, "mean_difference": -0.085, "mean_absolute_difference_as_percent_of_the_mean_size": 19.3, "mean_absolute_difference_in_changes_between_members_as_percent_of_their_mean_size": 37.0}, "RPBE against r²SCAN+rVV10": {"on_each_member's_sign": {"agree": 2, "disagree": 0}, "on_each_pair's_order": {"agree": 1, "disagree": 0}, "mean_difference": 0.09, "mean_absolute_difference_as_percent_of_the_mean_size": 29.5, "mean_absolute_difference_in_changes_between_members_as_percent_of_their_mean_size": 56.5}}}, {"quantity": "the saddle's energy from the gas, in eV", "methods_and_checks": ["Plane-wave PAW DFT on slabs in the DFT code, with no zero-point terms. A learned potential proposed the structures, r²SCAN+rVV10 converged them, and any other method is a single point on those. For five abstractions of H from silanes and germane by H or Br atoms in the gas, whose measured activation energies are 0.03 to 0.22 eV, r²SCAN+rVV10 and HSE06-D3(BJ) gave no barrier, and CCSD(T) on r²SCAN+rVV10's paths was 67% too low, so all missed our mark. RPBE has no dispersion term, so can put a state that dispersion binds, as it does a large adsorbed molecule, far too high. The methods' agreement is therefore also counted without it. A value “on a cluster” is a hybrid's on the slab, corrected to the named method on a cluster that is cut from it, and so isn't independent of that hybrid's."], "members": [{"member": "F", "note": "Its own record lists a doubt. One of its states has partly filled levels, and so no true spin state.", "r²SCAN+rVV10": 0.21, "HSE06-D3(BJ)": 0.45, "rev-vdW-DF2": 0.1, "RPBE": 0.63}, {"member": "Cl", "note": "Its own record lists a doubt.", "r²SCAN+rVV10": -0.06, "CCSD(T) on a cluster": 0.24, "HSE06-D3(BJ)": 0.08, "rev-vdW-DF2": -0.07, "RPBE": 0.43, "ωB97M-V on a cluster": 0.25}], "agreement": {"margin": 0.03, "all methods but RPBE and CCSD(T) on a cluster and ωB97M-V on a cluster": {"on_each_member's_sign": {"agree": 1, "disagree": 1}, "on_each_pair's_order": {"agree": 1, "disagree": 0}}, "all methods": {"on_each_member's_sign": {"agree": 1, "disagree": 1}, "on_each_pair's_order": {"agree": 1, "disagree": 0}}, "HSE06-D3(BJ) against r²SCAN+rVV10": {"on_each_member's_sign": {"agree": 1, "disagree": 1}, "on_each_pair's_order": {"agree": 1, "disagree": 0}, "mean_difference": 0.19, "mean_absolute_difference_as_percent_of_the_mean_size": 140.7, "mean_absolute_difference_in_changes_between_members_as_percent_of_their_mean_size": 37.0}, "rev-vdW-DF2 against r²SCAN+rVV10": {"on_each_member's_sign": {"agree": 2, "disagree": 0}, "on_each_pair's_order": {"agree": 1, "disagree": 0}, "mean_difference": -0.06, "mean_absolute_difference_as_percent_of_the_mean_size": 44.4, "mean_absolute_difference_in_changes_between_members_as_percent_of_their_mean_size": 37.0}, "RPBE against r²SCAN+rVV10": {"on_each_member's_sign": {"agree": 1, "disagree": 1}, "on_each_pair's_order": {"agree": 1, "disagree": 0}, "mean_difference": 0.455, "mean_absolute_difference_as_percent_of_the_mean_size": 337.0, "mean_absolute_difference_in_changes_between_members_as_percent_of_their_mean_size": 25.9}}}, {"quantity": "the adsorption energy, in eV", "methods_and_checks": ["Plane-wave PAW DFT on slabs in the DFT code, with no zero-point terms. A learned potential proposed the structures, r²SCAN+rVV10 converged them, and any other method is a single point on those. For five abstractions of H from silanes and germane by H or Br atoms in the gas, whose measured activation energies are 0.03 to 0.22 eV, r²SCAN+rVV10 and HSE06-D3(BJ) gave no barrier, and CCSD(T) on r²SCAN+rVV10's paths was 67% too low, so all missed our mark. RPBE has no dispersion term, so can put a state that dispersion binds, as it does a large adsorbed molecule, far too high. The methods' agreement is therefore also counted without it. A value “on a cluster” is a hybrid's on the slab, corrected to the named method on a cluster that is cut from it, and so isn't independent of that hybrid's."], "members": [{"member": "F", "note": "Its own record lists a doubt. One of its states has partly filled levels, and so no true spin state.", "r²SCAN+rVV10": -0.46, "CCSD(T) on a cluster": -0.38, "HSE06-D3(BJ)": -0.38, "rev-vdW-DF2": -0.4, "RPBE": 0.06, "ωB97M-V on a cluster": -0.39}, {"member": "Cl", "note": "Its own record lists a doubt.", "r²SCAN+rVV10": -0.27, "CCSD(T) on a cluster": -0.27, "HSE06-D3(BJ)": -0.31, "rev-vdW-DF2": -0.28, "RPBE": 0.09, "ωB97M-V on a cluster": -0.29}], "agreement": {"margin": 0.03, "all methods but CCSD(T) on a cluster and RPBE and ωB97M-V on a cluster": {"on_each_member's_sign": {"agree": 2, "disagree": 0}, "on_each_pair's_order": {"agree": 1, "disagree": 0}}, "all methods": {"on_each_member's_sign": {"agree": 0, "disagree": 2}, "on_each_pair's_order": {"agree": 0, "disagree": 0, "too_close_to_tell": 1}}, "HSE06-D3(BJ) against r²SCAN+rVV10": {"on_each_member's_sign": {"agree": 2, "disagree": 0}, "on_each_pair's_order": {"agree": 1, "disagree": 0}, "mean_difference": 0.02, "mean_absolute_difference_as_percent_of_the_mean_size": 16.4, "mean_absolute_difference_in_changes_between_members_as_percent_of_their_mean_size": 63.2}, "rev-vdW-DF2 against r²SCAN+rVV10": {"on_each_member's_sign": {"agree": 2, "disagree": 0}, "on_each_pair's_order": {"agree": 1, "disagree": 0}, "mean_difference": 0.025, "mean_absolute_difference_as_percent_of_the_mean_size": 9.6, "mean_absolute_difference_in_changes_between_members_as_percent_of_their_mean_size": 36.8}, "CCSD(T) on a cluster against r²SCAN+rVV10": {"on_each_member's_sign": {"agree": 2, "disagree": 0}, "on_each_pair's_order": {"agree": 1, "disagree": 0}, "mean_difference": 0.04, "mean_absolute_difference_as_percent_of_the_mean_size": 11.0, "mean_absolute_difference_in_changes_between_members_as_percent_of_their_mean_size": 42.1}, "RPBE against r²SCAN+rVV10": {"on_each_member's_sign": {"agree": 0, "disagree": 2}, "on_each_pair's_order": {"agree": 0, "disagree": 0, "too_close_to_tell": 1}, "mean_difference": 0.44, "mean_absolute_difference_as_percent_of_the_mean_size": 120.5, "mean_absolute_difference_in_changes_between_members_as_percent_of_their_mean_size": 84.2}, "ωB97M-V on a cluster against r²SCAN+rVV10": {"on_each_member's_sign": {"agree": 2, "disagree": 0}, "on_each_pair's_order": {"agree": 1, "disagree": 0}, "mean_difference": 0.025, "mean_absolute_difference_as_percent_of_the_mean_size": 12.3, "mean_absolute_difference_in_changes_between_members_as_percent_of_their_mean_size": 47.4}}}, {"quantity": "the reaction energy, in eV", "methods_and_checks": ["Plane-wave PAW DFT on slabs in the DFT code, with no zero-point terms. A learned potential proposed the structures, r²SCAN+rVV10 converged them, and any other method is a single point on those. For five abstractions of H from silanes and germane by H or Br atoms in the gas, whose measured activation energies are 0.03 to 0.22 eV, r²SCAN+rVV10 and HSE06-D3(BJ) gave no barrier, and CCSD(T) on r²SCAN+rVV10's paths was 67% too low, so all missed our mark. RPBE has no dispersion term, so can put a state that dispersion binds, as it does a large adsorbed molecule, far too high. The methods' agreement is therefore also counted without it. A value “on a cluster” is a hybrid's on the slab, corrected to the named method on a cluster that is cut from it, and so isn't independent of that hybrid's."], "members": [{"member": "F", "note": "Its own record lists a doubt. One of its states has partly filled levels, and so no true spin state.", "r²SCAN+rVV10": -0.95, "CCSD(T) on a cluster": -0.88, "HSE06-D3(BJ)": -0.7, "rev-vdW-DF2": -0.68, "RPBE": -0.65, "ωB97M-V on a cluster": -0.85}, {"member": "Cl", "note": "Its own record lists a doubt.", "r²SCAN+rVV10": -0.56, "CCSD(T) on a cluster": -0.49, "HSE06-D3(BJ)": -0.42, "rev-vdW-DF2": -0.32, "RPBE": -0.13, "ωB97M-V on a cluster": -0.51}], "agreement": {"margin": 0.03, "all methods but CCSD(T) on a cluster and RPBE and ωB97M-V on a cluster": {"on_each_member's_sign": {"agree": 2, "disagree": 0}, "on_each_pair's_order": {"agree": 1, "disagree": 0}}, "all methods": {"on_each_member's_sign": {"agree": 2, "disagree": 0}, "on_each_pair's_order": {"agree": 1, "disagree": 0}}, "HSE06-D3(BJ) against r²SCAN+rVV10": {"on_each_member's_sign": {"agree": 2, "disagree": 0}, "on_each_pair's_order": {"agree": 1, "disagree": 0}, "mean_difference": 0.195, "mean_absolute_difference_as_percent_of_the_mean_size": 25.8, "mean_absolute_difference_in_changes_between_members_as_percent_of_their_mean_size": 28.2}, "rev-vdW-DF2 against r²SCAN+rVV10": {"on_each_member's_sign": {"agree": 2, "disagree": 0}, "on_each_pair's_order": {"agree": 1, "disagree": 0}, "mean_difference": 0.255, "mean_absolute_difference_as_percent_of_the_mean_size": 33.8, "mean_absolute_difference_in_changes_between_members_as_percent_of_their_mean_size": 7.7}, "CCSD(T) on a cluster against r²SCAN+rVV10": {"on_each_member's_sign": {"agree": 2, "disagree": 0}, "on_each_pair's_order": {"agree": 1, "disagree": 0}, "mean_difference": 0.07, "mean_absolute_difference_as_percent_of_the_mean_size": 9.3, "mean_absolute_difference_in_changes_between_members_as_percent_of_their_mean_size": 0.0}, "RPBE against r²SCAN+rVV10": {"on_each_member's_sign": {"agree": 2, "disagree": 0}, "on_each_pair's_order": {"agree": 1, "disagree": 0}, "mean_difference": 0.365, "mean_absolute_difference_as_percent_of_the_mean_size": 48.3, "mean_absolute_difference_in_changes_between_members_as_percent_of_their_mean_size": 33.3}, "ωB97M-V on a cluster against r²SCAN+rVV10": {"on_each_member's_sign": {"agree": 2, "disagree": 0}, "on_each_pair's_order": {"agree": 1, "disagree": 0}, "mean_difference": 0.075, "mean_absolute_difference_as_percent_of_the_mean_size": 9.9, "mean_absolute_difference_in_changes_between_members_as_percent_of_their_mean_size": 12.8}}}]}